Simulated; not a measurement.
{"formula": "Ca2Cu2HfS5", "space_group": "C2/m", "property": "band gap under pressure", "method": {"name": "r²SCAN, from cells of slightly less and more volume with the shape and atoms relaxed, at 0 K", "program": "dft", "known_error": "In our tests of r²SCAN on nine mostly stiff crystals without moments, the gap's dE/d ln V was on average 1.0 eV from the measured one and its dE/dP 7 meV per GPa, though a soft crystal's error per GPa can be many times that."}, "notes": ["The slopes leave out spin–orbit coupling, which can change them.", "The remaining notes are on the crystal's structure and ground state.", "r²SCAN puts Cu's and Ag's filled d levels too high, so such a compound's gap is typically 0.6 to 1.1 eV too narrow, and can close."], "values": {"gap_slope_with_pressure_meV_per_GPa": -40.9, "gap_slope_with_log_volume_eV": 2.54, "least_direct_gap_slope_with_log_volume_eV": 1.71, "hydrostatic_bulk_modulus_GPa": 62.2}, "structure": {"cell": {"a": 12.538, "b": 3.761, "c": 9.156, "beta": 116.61}, "sites": [["Ca", "4i", 0.1669, 0, 0.7069], ["Cu", "4i", 0.4364, 0, 0.7011], ["Hf", "2a", 0, 0, 0], ["S", "2d", 0, 0.5, 0.5], ["S", "4i", 0.1654, 0, 0.2931], ["S", "4i", 0.3837, 0, 0.0624]], "relaxed_in": "r²SCAN", "starting_structure": "a calculated one, made by putting other elements into a structure from the Materials Project or the Crystallography Open Database and relaxing it with the learned potential PET-OMat"}, "ground_state": {"method": "r²SCAN", "program": "dft", "energy_above_hull_meV_per_atom": 18, "band_gap_eV": 0.38, "band_gap_with_spin_orbit_eV": 0.38, "magnetic_order": "none"}, "notes_on_the_results": {"notes": ["With 1% less and more volume (steps of 0.01 in ln V), and the shape and atoms relaxed, the pressure changes by +0.64 and −0.60 GPa, which is a bulk modulus of 62.2 GPa. Each 1% of volume changes a by 0.25%, b by 0.21% and c by 0.38%, and the angles too.", "The r²SCAN gap changes by −25 meV when squeezed and by +26 meV when stretched, so dE/d ln V is 2.54 eV and dE/dP is −40.9 meV per GPa.", "The least direct gap changes by −16 meV when squeezed and by +18 meV when stretched, so its dE/d ln V is 1.71 eV and its dE/dP is −27.5 meV per GPa."]}, "run_times": {"this_property": ["r²SCAN relaxation in a fixed cell, 9 runs (10 atoms, 216 k-points): from 8 s (1 step) to 32 s (5 steps) on 16 vCPUs, summing to 2.7 min.", "r²SCAN single point with band energies, 3 runs (10 atoms, 120 k-points, bands at 61 k-points): 17 to 19 s each on 4 vCPUs (AMD EPYC), summing to 54 s.", "Together these used 47 vCPU-minutes."]}}